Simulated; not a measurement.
{"material": "monolayer GaTe on Ru(10-11)", "family": "contacts to monolayer semiconductors", "design": {"channel": "GaTe", "contact": "Ru", "face": "(10-11)"}, "system": "monolayer GaTe on Ru(10-11)", "channel": "GaTe", "contact": "Ru", "contact_structure": "hcp", "contact_face": "(10-11)", "method": "One unstrained sheet on a slab of the contact, relaxed in r²SCAN+rVV10 by our DFT code, with 0.1 eV of Gaussian smearing, from a structure that the learned potential PET-MAD had chosen and relaxed. The free sheet's HSE06 band edges, with spin–orbit shifts from r²SCAN in VASP, are placed by the electrostatic potential at the sheet's innermost atoms. The values are the cells' weighted mean.", "check_against_measurements": {"summary": "Against published spectra of 18 monolayers on clean conductors (such as those of Bruix et al.), hole barriers were 0.20 eV off (root mean square, and 0.64 at worst), and the change from one channel to another 0.13 eV off, while three monolayer transistors' electron barriers (Xing et al. and Liu et al.) were 0.16 to 0.63 eV under the calculated ones. The change from one contact to another is much less sure: in those spectra it was 0.23 eV off, no better than predicting no change (0.20), and in devices, mostly of thicker flakes that were calculated as one sheet, it was 0.34 eV off against 0.42, a gain that rests on one laboratory's series, with only 5 of 14 large calculated changes measured at half their size or more. One more measured contact gave no result, as its relaxation didn't settle. A later comparison, with one spectrum each of MoSSe, WSSe, PtTe₂, phosphorene, arsenene and PbI₂ (such as that of Sakano et al.), was worse: their hole barriers were 0.38 eV off (0.73 for phosphorene), and a change of channel 0.41 eV, against 0.73 for predicting none. Beyond those, only the dichalcogenides of Mo and W, PtSe₂, InSe and GaSe were compared. The other properties, the metallic compounds and most of the other contacts weren't.", "properties": {"electron barrier": {"bar": "missed, with an error of 0.23 eV in a change of contact in spectra, against 0.20 for predicting no change, though it met the bar in devices and, over all the spectra, for a change of channel", "least_change_taken_as_resolved": "0.45 eV"}, "hole barrier": {"bar": "missed, with an error of 0.23 eV in a change of contact in spectra, against 0.20 for predicting no change, though it met the bar in devices and, over all the spectra, for a change of channel", "least_change_taken_as_resolved": "0.45 eV"}}, "failed": {"a barrier's change between two contacts, against spectra": "an error in a change of 0.23 eV, against a bar of 0.40 and 0.20 for predicting no change, though it beat that against devices"}}, "limits": "This is an ideal, clean and static contact to an undoped sheet, unlike a metal that is evaporated straight onto one. The free sheet's edges are moved rigidly, which leaves out the contact's screening of the gap and the mixing of their states. Barriers read from transistors can be far lower. Only pure Fe, Co and Ni have spin, and no charge density wave is looked for, though a contact's free top layer can relax into one. The sheet can shift one thin slab's work function by up to about 0.3 eV.", "caution": "Some of these results are doubtful; see the notes after them.", "definitions": "The electron barrier is the sheet's conduction edge less the Fermi level, and the hole barrier the Fermi level less its valence edge. The spacing is between the two facing planes of atoms. The work of separation parts the two without letting either relax.", "free_sheet": {"structure": "GaSe type", "lattice_A": [4.064, 4.064], "ionisation_energy_eV": 5.626, "electron_affinity_eV": 3.504}, "values": {"electron_barrier_eV": 0.756, "hole_barrier_eV": 1.366, "work_function_of_slab_underside_eV": 5.093, "vacuum_level_change_on_adding_sheet_eV": -0.814, "rigid_work_of_separation_J_per_m2": 1.405, "spacing_between_outer_planes_A": 2.302}, "cells": [{"contact_thickness": "10 planes", "contact_strains": [0.0048, -0.0328], "area_A2": 114.42, "weight": 0.5, "values": {"electron_barrier_eV": 0.758, "hole_barrier_eV": 1.364, "work_function_of_slab_underside_eV": 5.111, "vacuum_level_change_on_adding_sheet_eV": -0.829, "rigid_work_of_separation_J_per_m2": 1.402, "spacing_between_outer_planes_A": 2.305}, "largest_force_eV_per_A": 0.014, "structure_from_learned_potential": {"cell_A": [[-8.128, 0.0, 0.0], [4.064, -14.078, 0.0], [0.0, 0.0, 30.006]], "symbols": ["Ga", "Ga", "Te", "Te", "Ga", "Ga", "Te", "Te", "Ga", "Ga", "Te", "Te", "Ga", "Ga", "Te", "Te", "Ga", "Ga", "Te", "Te", "Ga", "Ga", "Te", "Te", "Ga", "Ga", "Te", "Te", "Ga", "Ga", "Te", "Te", "Ru", "Ru", "Ru", "Ru", "Ru", "Ru", "Ru", "Ru", "Ru", "Ru", "Ru", "Ru", "Ru", "Ru", "Ru", "Ru", "Ru", "Ru", "Ru", "Ru", "Ru", "Ru", "Ru", "Ru", "Ru", "Ru", "Ru", "Ru", "Ru", "Ru", "Ru", "Ru", "Ru", "Ru", "Ru", "Ru", "Ru", "Ru", "Ru", "Ru", "Ru", "Ru", "Ru", "Ru", "Ru", "Ru", "Ru", "Ru", "Ru", "Ru", "Ru", "Ru", "Ru", "Ru", "Ru", "Ru", "Ru", "Ru", "Ru", "Ru", "Ru", "Ru", "Ru", "Ru", "Ru", "Ru", "Ru", "Ru", "Ru", "Ru", "Ru", "Ru", "Ru", "Ru", "Ru", "Ru", "Ru", "Ru", "Ru", "Ru", "Ru", "Ru", "Ru", "Ru", "Ru", "Ru", "Ru", "Ru", "Ru", "Ru"], "positions_A": [[-6.142, -23.919, 21.589], [-6.161, -23.96, 19.104], [-6.134, -21.582, 22.916], [-6.088, -21.563, 17.836], [-8.158, -20.43, 21.627], [-8.152, -20.448, 19.176], [-8.16, -18.062, 22.881], [-8.146, -18.038, 18.028], [-10.228, -16.867, 21.683], [-10.255, -16.897, 19.238], [-10.213, -14.51, 22.94], [-10.208, -14.511, 18.024], [-2.042, -23.922, 21.593], [-2.001, -23.965, 19.11], [-2.056, -21.582, 22.913], [-2.086, -21.564, 17.846], [-4.096, -20.379, 21.689], [-4.09, -20.399, 19.246], [-4.094, -18.052, 23.006], [-4.078, -18.098, 17.785], [-6.09, -16.87, 21.686], [-6.038, -16.907, 19.242], [-6.115, -14.508, 22.936], [-6.134, -14.514, 18.046], [-8.167, -13.31, 21.731], [-8.176, -13.315, 19.304], [-8.158, -10.95, 22.93], [-8.142, -11.03, 17.811], [-4.097, -13.292, 21.648], [-4.106, -13.157, 19.186], [-4.092, -10.97, 22.954], [-4.083, -10.975, 17.516], [-2.716, -9.468, 15.518], [-4.062, -4.783, 15.517], [-5.418, -0.116, 15.524], [0.001, -9.468, 15.508], [-1.362, -4.752, 15.496], [-2.7, -0.116, 15.526], [2.72, -9.465, 15.517], [1.366, -4.751, 15.497], [0.005, -0.101, 15.522], [-2.706, -12.019, 15.19], [-4.062, -7.294, 15.18], [-5.412, -2.608, 15.175], [0.004, -12.026, 15.225], [-1.355, -7.286, 15.238], [-2.712, -2.607, 15.175], [2.713, -12.02, 15.192], [1.36, -7.284, 15.239], [0.003, -2.57, 15.204], [-4.064, -10.472, 13.508], [-5.418, -5.78, 13.508], [-6.773, -1.087, 13.508], [-1.355, -10.472, 13.508], [-2.709, -5.78, 13.508], [-4.064, -1.087, 13.508], [1.355, -10.472, 13.508], [0.0, -5.78, 13.508], [-1.355, -1.087, 13.508], [-4.064, -13.0, 13.173], [-5.418, -8.307, 13.173], [-6.773, -3.615, 13.173], [-1.355, -13.0, 13.173], [-2.709, -8.307, 13.173], [-4.064, -3.615, 13.173], [1.355, -13.0, 13.173], [0.0, -8.307, 13.173], [-1.355, -3.615, 13.173], [2.709, -11.559, 11.41], [1.355, -6.867, 11.41], [0.0, -2.174, 11.41], [-2.709, -11.559, 11.41], [-4.064, -6.867, 11.41], [-5.418, -2.174, 11.41], [0.0, -11.559, 11.41], [-1.355, -6.867, 11.41], [-2.709, -2.174, 11.41], [-1.355, -0.009, 11.071], [1.355, -9.394, 11.071], [0.0, -4.702, 11.071], [-6.773, -0.009, 11.071], [-4.064, -9.394, 11.071], [-5.418, -4.702, 11.071], [-4.064, -0.009, 11.071], [-1.355, -9.394, 11.071], [-2.709, -4.702, 11.071], [1.355, -12.646, 9.311], [0.0, -7.954, 9.311], [-1.355, -3.261, 9.311], [-4.064, -12.646, 9.311], [-5.418, -7.954, 9.311], [-6.773, -3.261, 9.311], [-1.355, -12.646, 9.311], [-2.709, -7.954, 9.311], [-4.064, -3.261, 9.311], [-2.709, -1.096, 8.995], [0.0, -10.481, 8.995], [-1.355, -5.789, 8.995], [0.0, -1.096, 8.995], [2.709, -10.481, 8.995], [1.355, -5.789, 8.995], [-5.418, -1.096, 8.995], [-2.709, -10.481, 8.995], [-4.064, -5.789, 8.995], [0.0, -13.734, 7.279], [-1.355, -9.041, 7.279], [-2.709, -4.348, 7.279], [2.709, -13.734, 7.279], [1.355, -9.041, 7.279], [0.0, -4.348, 7.279], [-2.709, -13.734, 7.279], [-4.064, -9.041, 7.279], [-5.418, -4.348, 7.279], [-4.064, -2.183, 7.0], [-1.355, -11.568, 7.0], [-2.709, -6.876, 7.0], [-1.355, -2.183, 7.0], [1.355, -11.568, 7.0], [0.0, -6.876, 7.0], [-6.773, -2.183, 7.0], [-4.064, -11.568, 7.0], [-5.418, -6.876, 7.0]]}, "structure_after_dft": {"cell_A": [[-8.128, 0.0, 0.0], [4.064, -14.078, 0.0], [0.0, 0.0, 30.006]], "symbols": ["Ga", "Ga", "Te", "Te", "Ga", "Ga", "Te", "Te", "Ga", "Ga", "Te", "Te", "Ga", "Ga", "Te", "Te", "Ga", "Ga", "Te", "Te", "Ga", "Ga", "Te", "Te", "Ga", "Ga", "Te", "Te", "Ga", "Ga", "Te", "Te", "Ru", "Ru", "Ru", "Ru", "Ru", "Ru", "Ru", "Ru", "Ru", "Ru", "Ru", "Ru", "Ru", "Ru", "Ru", "Ru", "Ru", "Ru", "Ru", "Ru", "Ru", "Ru", "Ru", "Ru", "Ru", "Ru", "Ru", "Ru", "Ru", "Ru", "Ru", "Ru", "Ru", "Ru", "Ru", "Ru", "Ru", "Ru", "Ru", "Ru", "Ru", "Ru", "Ru", "Ru", "Ru", "Ru", "Ru", "Ru", "Ru", "Ru", "Ru", "Ru", "Ru", "Ru", "Ru", "Ru", "Ru", "Ru", "Ru", "Ru", "Ru", "Ru", "Ru", "Ru", "Ru", "Ru", "Ru", "Ru", "Ru", "Ru", "Ru", "Ru", "Ru", "Ru", "Ru", "Ru", "Ru", "Ru", "Ru", "Ru", "Ru", "Ru", "Ru", "Ru", "Ru", "Ru", "Ru", "Ru", "Ru", "Ru"], "positions_A": [[-6.136, -23.911, 21.507], [-6.167, -23.935, 19.014], [-6.123, -21.586, 22.838], [-6.098, -21.513, 17.774], [-8.154, -20.426, 21.588], [-8.16, -20.43, 19.139], [-8.155, -18.074, 22.866], [-8.151, -18.021, 17.992], [-10.211, -16.866, 21.681], [-10.248, -16.875, 19.231], [-10.207, -14.506, 22.927], [-10.193, -14.488, 18.0], [-2.043, -23.911, 21.506], [-1.994, -23.943, 19.013], [-2.06, -21.586, 22.835], [-2.099, -21.513, 17.79], [-4.093, -20.362, 21.618], [-4.101, -20.294, 19.159], [-4.09, -18.052, 22.963], [-4.085, -17.936, 17.681], [-6.098, -16.867, 21.681], [-6.052, -16.878, 19.232], [-6.109, -14.504, 22.92], [-6.143, -14.483, 18.022], [-8.161, -13.314, 21.724], [-8.174, -13.31, 19.3], [-8.154, -10.927, 22.851], [-8.146, -11.048, 17.762], [-4.091, -13.318, 21.624], [-4.099, -13.148, 19.163], [-4.09, -10.961, 22.849], [-4.076, -11.006, 17.428], [-2.724, -9.424, 15.514], [-4.064, -4.715, 15.499], [-5.426, -0.076, 15.518], [-0.001, -9.434, 15.501], [-1.38, -4.73, 15.465], [-2.699, -0.076, 15.52], [2.722, -9.424, 15.513], [1.378, -4.73, 15.467], [0.001, -0.072, 15.512], [-2.715, -11.976, 15.179], [-4.064, -7.243, 15.189], [-5.419, -2.562, 15.155], [-0.0, -11.986, 15.194], [-1.362, -7.276, 15.212], [-2.71, -2.561, 15.155], [2.715, -11.978, 15.177], [1.362, -7.275, 15.216], [-0.0, -2.563, 15.19], [-4.064, -10.472, 13.517], [-5.418, -5.78, 13.517], [-6.773, -1.087, 13.517], [-1.355, -10.472, 13.517], [-2.709, -5.78, 13.517], [-4.064, -1.087, 13.517], [1.355, -10.472, 13.517], [0.0, -5.78, 13.517], [-1.355, -1.087, 13.517], [-4.064, -13.0, 13.163], [-5.418, -8.307, 13.163], [-6.773, -3.615, 13.163], [-1.355, -13.0, 13.163], [-2.709, -8.307, 13.163], [-4.064, -3.615, 13.163], [1.355, -13.0, 13.163], [0.0, -8.307, 13.163], [-1.355, -3.615, 13.163], [2.709, -11.559, 11.426], [1.355, -6.867, 11.426], [0.0, -2.174, 11.426], [-2.709, -11.559, 11.426], [-4.064, -6.867, 11.426], [-5.418, -2.174, 11.426], [0.0, -11.559, 11.426], [-1.355, -6.867, 11.426], [-2.709, -2.174, 11.426], [-1.355, -0.009, 11.083], [1.355, -9.394, 11.083], [0.0, -4.702, 11.083], [-6.773, -0.009, 11.083], [-4.064, -9.394, 11.083], [-5.418, -4.702, 11.083], [-4.064, -0.009, 11.083], [-1.355, -9.394, 11.083], [-2.709, -4.702, 11.083], [1.355, -12.646, 9.341], [0.0, -7.954, 9.341], [-1.355, -3.261, 9.341], [-4.064, -12.646, 9.341], [-5.418, -7.954, 9.341], [-6.773, -3.261, 9.341], [-1.355, -12.646, 9.341], [-2.709, -7.954, 9.341], [-4.064, -3.261, 9.341], [-2.709, -1.096, 9.004], [0.0, -10.481, 9.004], [-1.355, -5.789, 9.004], [0.0, -1.096, 9.004], [2.709, -10.481, 9.004], [1.355, -5.789, 9.004], [-5.418, -1.096, 9.004], [-2.709, -10.481, 9.004], [-4.064, -5.789, 9.004], [0.0, -13.734, 7.329], [-1.355, -9.041, 7.329], [-2.709, -4.348, 7.329], [2.709, -13.734, 7.329], [1.355, -9.041, 7.329], [0.0, -4.348, 7.329], [-2.709, -13.734, 7.329], [-4.064, -9.041, 7.329], [-5.418, -4.348, 7.329], [-4.064, -2.183, 7.036], [-1.355, -11.568, 7.036], [-2.709, -6.876, 7.036], [-1.355, -2.183, 7.036], [1.355, -11.568, 7.036], [0.0, -6.876, 7.036], [-6.773, -2.183, 7.036], [-4.064, -11.568, 7.036], [-5.418, -6.876, 7.036]]}}, {"contact_thickness": "12 planes", "contact_strains": [0.0048, -0.0328], "area_A2": 114.42, "weight": 0.5, "values": {"electron_barrier_eV": 0.754, "hole_barrier_eV": 1.369, "work_function_of_slab_underside_eV": 5.075, "vacuum_level_change_on_adding_sheet_eV": -0.799, "rigid_work_of_separation_J_per_m2": 1.408, "spacing_between_outer_planes_A": 2.299}, "largest_force_eV_per_A": 0.014, "structure_from_learned_potential": {"cell_A": [[-8.128, 0.0, 0.0], [4.064, -14.078, 0.0], [0.0, 0.0, 32.089]], "symbols": ["Ga", "Ga", "Te", "Te", "Ga", "Ga", "Te", "Te", "Ga", "Ga", "Te", "Te", "Ga", "Ga", "Te", "Te", "Ga", "Ga", "Te", "Te", "Ga", "Ga", "Te", "Te", "Ga", "Ga", "Te", "Te", "Ga", "Ga", "Te", "Te", "Ru", "Ru", "Ru", "Ru", "Ru", "Ru", "Ru", "Ru", "Ru", "Ru", "Ru", "Ru", "Ru", "Ru", "Ru", "Ru", "Ru", "Ru", "Ru", "Ru", "Ru", "Ru", "Ru", "Ru", "Ru", "Ru", "Ru", "Ru", "Ru", "Ru", "Ru", "Ru", "Ru", "Ru", "Ru", "Ru", "Ru", "Ru", "Ru", "Ru", "Ru", "Ru", "Ru", "Ru", "Ru", "Ru", "Ru", "Ru", "Ru", "Ru", "Ru", "Ru", "Ru", "Ru", "Ru", "Ru", "Ru", "Ru", "Ru", "Ru", "Ru", "Ru", "Ru", "Ru", "Ru", "Ru", "Ru", "Ru", "Ru", "Ru", "Ru", "Ru", "Ru", "Ru", "Ru", "Ru", "Ru", "Ru", "Ru", "Ru", "Ru", "Ru", "Ru", "Ru", "Ru", "Ru", "Ru", "Ru", "Ru", "Ru", "Ru", "Ru", "Ru", "Ru", "Ru", "Ru", "Ru", "Ru", "Ru", "Ru", "Ru", "Ru", "Ru", "Ru", "Ru", "Ru", "Ru", "Ru"], "positions_A": [[-6.141, -23.919, 23.672], [-6.161, -23.961, 21.186], [-6.133, -21.582, 24.998], [-6.087, -21.563, 19.918], [-8.157, -20.43, 23.71], [-8.151, -20.45, 21.258], [-8.158, -18.062, 24.963], [-8.145, -18.038, 20.11], [-10.226, -16.868, 23.766], [-10.255, -16.898, 21.32], [-10.211, -14.511, 25.023], [-10.205, -14.511, 20.107], [-2.041, -23.923, 23.676], [-1.999, -23.965, 21.193], [-2.054, -21.583, 24.996], [-2.085, -21.565, 19.927], [-4.094, -20.38, 23.772], [-4.089, -20.4, 21.328], [-4.092, -18.052, 25.089], [-4.077, -18.099, 19.866], [-6.089, -16.87, 23.769], [-6.036, -16.908, 21.324], [-6.113, -14.509, 25.019], [-6.132, -14.515, 20.128], [-8.165, -13.31, 23.814], [-8.173, -13.315, 21.387], [-8.157, -10.95, 25.014], [-8.141, -11.03, 19.894], [-4.096, -13.293, 23.732], [-4.104, -13.158, 21.27], [-4.09, -10.971, 25.036], [-4.082, -10.977, 19.598], [-2.716, -9.468, 17.6], [-4.062, -4.783, 17.599], [-5.419, -0.116, 17.605], [0.001, -9.467, 17.59], [-1.363, -4.752, 17.577], [-2.7, -0.116, 17.607], [2.72, -9.465, 17.598], [1.366, -4.751, 17.579], [0.005, -0.1, 17.603], [-2.705, -12.018, 17.272], [-4.062, -7.294, 17.262], [-5.412, -2.607, 17.257], [0.004, -12.026, 17.307], [-1.355, -7.286, 17.32], [-2.712, -2.607, 17.257], [2.712, -12.02, 17.274], [1.359, -7.284, 17.321], [0.003, -2.57, 17.286], [-4.064, -10.472, 15.59], [-5.418, -5.78, 15.59], [-6.773, -1.087, 15.59], [-1.355, -10.472, 15.59], [-2.709, -5.78, 15.59], [-4.064, -1.087, 15.59], [1.355, -10.472, 15.59], [0.0, -5.78, 15.59], [-1.355, -1.087, 15.59], [-4.064, -13.0, 15.256], [-5.418, -8.307, 15.256], [-6.773, -3.615, 15.256], [-1.355, -13.0, 15.256], [-2.709, -8.307, 15.256], [-4.064, -3.615, 15.256], [1.355, -13.0, 15.256], [0.0, -8.307, 15.256], [-1.355, -3.615, 15.256], [2.709, -11.559, 13.49], [1.355, -6.867, 13.49], [0.0, -2.174, 13.49], [-2.709, -11.559, 13.49], [-4.064, -6.867, 13.49], [-5.418, -2.174, 13.49], [0.0, -11.559, 13.49], [-1.355, -6.867, 13.49], [-2.709, -2.174, 13.49], [-1.355, -0.009, 13.146], [1.355, -9.394, 13.146], [0.0, -4.702, 13.146], [-6.773, -0.009, 13.146], [-4.064, -9.394, 13.146], [-5.418, -4.702, 13.146], [-4.064, -0.009, 13.146], [-1.355, -9.394, 13.146], [-2.709, -4.702, 13.146], [1.355, -12.646, 11.418], [0.0, -7.954, 11.418], [-1.355, -3.261, 11.418], [-4.064, -12.646, 11.418], [-5.418, -7.954, 11.418], [-6.773, -3.261, 11.418], [-1.355, -12.646, 11.418], [-2.709, -7.954, 11.418], [-4.064, -3.261, 11.418], [-2.709, -1.096, 11.074], [0.0, -10.481, 11.074], [-1.355, -5.789, 11.074], [0.0, -1.096, 11.074], [2.709, -10.481, 11.074], [1.355, -5.789, 11.074], [-5.418, -1.096, 11.074], [-2.709, -10.481, 11.074], [-4.064, -5.789, 11.074], [0.0, -13.734, 9.309], [-1.355, -9.041, 9.309], [-2.709, -4.348, 9.309], [2.709, -13.734, 9.309], [1.355, -9.041, 9.309], [0.0, -4.348, 9.309], [-2.709, -13.734, 9.309], [-4.064, -9.041, 9.309], [-5.418, -4.348, 9.309], [-4.064, -2.183, 8.995], [-1.355, -11.568, 8.995], [-2.709, -6.876, 8.995], [-1.355, -2.183, 8.995], [1.355, -11.568, 8.995], [0.0, -6.876, 8.995], [-6.773, -2.183, 8.995], [-4.064, -11.568, 8.995], [-5.418, -6.876, 8.995], [-5.418, -0.743, 7.28], [-2.709, -10.128, 7.28], [-4.064, -5.436, 7.28], [-2.709, -0.743, 7.28], [0.0, -10.128, 7.28], [-1.355, -5.436, 7.28], [0.0, -0.743, 7.28], [2.709, -10.128, 7.28], [1.355, -5.436, 7.28], [-5.418, -3.27, 7.0], [-2.709, -12.656, 7.0], [-4.064, -7.963, 7.0], [-2.709, -3.27, 7.0], [0.0, -12.656, 7.0], [-1.355, -7.963, 7.0], [0.0, -3.27, 7.0], [2.709, -12.656, 7.0], [1.355, -7.963, 7.0]]}, "structure_after_dft": {"cell_A": [[-8.128, 0.0, 0.0], [4.064, -14.078, 0.0], [0.0, 0.0, 32.089]], "symbols": ["Ga", "Ga", "Te", "Te", "Ga", "Ga", "Te", "Te", "Ga", "Ga", "Te", "Te", "Ga", "Ga", "Te", "Te", "Ga", "Ga", "Te", "Te", "Ga", "Ga", "Te", "Te", "Ga", "Ga", "Te", "Te", "Ga", "Ga", "Te", "Te", "Ru", "Ru", "Ru", "Ru", "Ru", "Ru", "Ru", "Ru", "Ru", "Ru", "Ru", "Ru", "Ru", "Ru", "Ru", "Ru", "Ru", "Ru", "Ru", "Ru", "Ru", "Ru", "Ru", "Ru", "Ru", "Ru", "Ru", "Ru", "Ru", "Ru", "Ru", "Ru", "Ru", "Ru", "Ru", "Ru", "Ru", "Ru", "Ru", "Ru", "Ru", "Ru", "Ru", "Ru", "Ru", "Ru", "Ru", "Ru", "Ru", "Ru", "Ru", "Ru", "Ru", "Ru", "Ru", "Ru", "Ru", "Ru", "Ru", "Ru", "Ru", "Ru", "Ru", "Ru", "Ru", "Ru", "Ru", "Ru", "Ru", "Ru", "Ru", "Ru", "Ru", "Ru", "Ru", "Ru", "Ru", "Ru", "Ru", "Ru", "Ru", "Ru", "Ru", "Ru", "Ru", "Ru", "Ru", "Ru", "Ru", "Ru", "Ru", "Ru", "Ru", "Ru", "Ru", "Ru", "Ru", "Ru", "Ru", "Ru", "Ru", "Ru", "Ru", "Ru", "Ru", "Ru", "Ru", "Ru"], "positions_A": [[-6.134, -23.91, 23.571], [-6.161, -23.93, 21.077], [-6.123, -21.585, 24.901], [-6.097, -21.506, 19.843], [-8.154, -20.421, 23.656], [-8.159, -20.422, 21.206], [-8.154, -18.075, 24.944], [-8.151, -18.008, 20.067], [-10.21, -16.865, 23.761], [-10.253, -16.871, 21.31], [-10.208, -14.505, 25.008], [-10.19, -14.485, 20.077], [-2.043, -23.911, 23.568], [-2.003, -23.938, 21.075], [-2.059, -21.586, 24.898], [-2.1, -21.506, 19.858], [-4.092, -20.353, 23.689], [-4.101, -20.287, 21.23], [-4.089, -18.051, 25.044], [-4.085, -17.93, 19.757], [-6.098, -16.866, 23.76], [-6.048, -16.875, 21.311], [-6.106, -14.503, 25.0], [-6.147, -14.48, 20.1], [-8.16, -13.317, 23.804], [-8.175, -13.31, 21.382], [-8.153, -10.924, 24.918], [-8.149, -11.057, 19.832], [-4.09, -13.319, 23.699], [-4.099, -13.152, 21.238], [-4.089, -10.957, 24.914], [-4.077, -11.01, 19.502], [-2.723, -9.427, 17.593], [-4.064, -4.718, 17.58], [-5.428, -0.078, 17.597], [-0.0, -9.433, 17.582], [-1.38, -4.733, 17.547], [-2.696, -0.079, 17.6], [2.722, -9.428, 17.592], [1.378, -4.732, 17.548], [0.002, -0.073, 17.587], [-2.714, -11.981, 17.251], [-4.064, -7.248, 17.258], [-5.418, -2.565, 17.229], [-0.0, -11.988, 17.264], [-1.362, -7.279, 17.281], [-2.71, -2.564, 17.229], [2.713, -11.983, 17.249], [1.363, -7.28, 17.284], [-0.001, -2.567, 17.263], [-4.064, -10.472, 15.585], [-5.418, -5.78, 15.585], [-6.773, -1.087, 15.585], [-1.355, -10.472, 15.585], [-2.709, -5.78, 15.585], [-4.064, -1.087, 15.585], [1.355, -10.472, 15.585], [0.0, -5.78, 15.585], [-1.355, -1.087, 15.585], [-4.064, -13.0, 15.244], [-5.418, -8.307, 15.244], [-6.773, -3.615, 15.244], [-1.355, -13.0, 15.244], [-2.709, -8.307, 15.244], [-4.064, -3.615, 15.244], [1.355, -13.0, 15.244], [0.0, -8.307, 15.244], [-1.355, -3.615, 15.244], [2.709, -11.559, 13.504], [1.355, -6.867, 13.504], [0.0, -2.174, 13.504], [-2.709, -11.559, 13.504], [-4.064, -6.867, 13.504], [-5.418, -2.174, 13.504], [0.0, -11.559, 13.504], [-1.355, -6.867, 13.504], [-2.709, -2.174, 13.504], [-1.355, -0.009, 13.152], [1.355, -9.394, 13.152], [0.0, -4.702, 13.152], [-6.773, -0.009, 13.152], [-4.064, -9.394, 13.152], [-5.418, -4.702, 13.152], [-4.064, -0.009, 13.152], [-1.355, -9.394, 13.152], [-2.709, -4.702, 13.152], [1.355, -12.646, 11.438], [0.0, -7.954, 11.438], [-1.355, -3.261, 11.438], [-4.064, -12.646, 11.438], [-5.418, -7.954, 11.438], [-6.773, -3.261, 11.438], [-1.355, -12.646, 11.438], [-2.709, -7.954, 11.438], [-4.064, -3.261, 11.438], [-2.709, -1.096, 11.094], [0.0, -10.481, 11.094], [-1.355, -5.789, 11.094], [0.0, -1.096, 11.094], [2.709, -10.481, 11.094], [1.355, -5.789, 11.094], [-5.418, -1.096, 11.094], [-2.709, -10.481, 11.094], [-4.064, -5.789, 11.094], [0.0, -13.734, 9.345], [-1.355, -9.041, 9.345], [-2.709, -4.348, 9.345], [2.709, -13.734, 9.345], [1.355, -9.041, 9.345], [0.0, -4.348, 9.345], [-2.709, -13.734, 9.345], [-4.064, -9.041, 9.345], [-5.418, -4.348, 9.345], [-4.064, -2.183, 9.016], [-1.355, -11.568, 9.016], [-2.709, -6.876, 9.016], [-1.355, -2.183, 9.016], [1.355, -11.568, 9.016], [0.0, -6.876, 9.016], [-6.773, -2.183, 9.016], [-4.064, -11.568, 9.016], [-5.418, -6.876, 9.016], [-5.418, -0.743, 7.337], [-2.709, -10.128, 7.337], [-4.064, -5.436, 7.337], [-2.709, -0.743, 7.337], [0.0, -10.128, 7.337], [-1.355, -5.436, 7.337], [0.0, -0.743, 7.337], [2.709, -10.128, 7.337], [1.355, -5.436, 7.337], [-5.418, -3.27, 7.043], [-2.709, -12.656, 7.043], [-4.064, -7.963, 7.043], [-2.709, -3.27, 7.043], [0.0, -12.656, 7.043], [-1.355, -7.963, 7.043], [0.0, -3.27, 7.043], [2.709, -12.656, 7.043], [1.355, -7.963, 7.043]]}}], "notes_on_the_results": {"notes": ["in the first cell, the atoms of the sheet's lowest plane lie from 1.93 to 2.52 Å over the contact's top plane, and the barriers are means over places that differ by up to 0.10 eV", "in the second cell, the atoms of the sheet's lowest plane lie from 1.92 to 2.52 Å over the contact's top plane, and the barriers are means over places that differ by up to 0.09 eV", "the sheet is chemically bound, by over 1 J/m², so mixed states may lie in its gap, and the barriers only say where the free sheet's edges would lie"]}, "run_times": ["starting structure from the learned potential PET-MAD, 2 runs (122 to 140 atoms): 102 to 128 s each on 16 vCPUs (AMD EPYC).", "r²SCAN+rVV10 relaxation in our DFT code, 2 runs (122 to 140 atoms): 710 to 746 s each on 60 vCPUs (AMD EPYC).", "r²SCAN+rVV10 single point in our DFT code, 2 runs (122 to 140 atoms): 241 to 243 s each on 60 vCPUs (AMD EPYC).", "r²SCAN+rVV10 single points on the whole and its two parts in our DFT code, 2 runs (122 to 140 atoms): 179 to 322 s each on 60 vCPUs (AMD EPYC)."]}